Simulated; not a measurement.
{"formula": "Cs3Ni2Cl8", "space_group": "C2", "property": "Bader charges", "method": {"name": "r²SCAN+U+rVV10 (U = 2.4 eV on Ni), with Bader's analysis of the density", "program": "our DFT code", "known_error": "In our tests on over 100 crystals, our DFT code's and VASP's mean charges of an element differed by 0.01 e in the median, and by about 0.3 e at most, in perchlorates, where our DFT code's match a calculation with all the electrons."}, "notes": ["A Bader charge is not an oxidation state: in a salt it's usually smaller, and in an alloy it also counts how the atoms share the space.", "Our own script averages the atoms' charges, and gives any maximum of the density on a bond between two like atoms of a non-metal or metalloid to those atoms.", "Electrons between the atoms, as in an electride, count as an atom's unless the density has a maximum there.", "The remaining notes are on the crystal's structure and ground state.", "r²SCAN+U+rVV10 can choose the wrong magnetic order, or give one to a crystal that really has none.", "With a U, an order of the d orbitals can distort a crystal far more than it really does."], "caution": "The crystal's structure or ground state is in some doubt; see the notes after the results.", "values": {"mean_charges_e": {"Cs": 0.88, "Ni": 1.19, "Cl": -0.63}, "mean_basin_volumes_Å3": {"Cs": 37.0, "Ni": 12.1, "Cl": 33.3}}, "structure": {"cell": {"a": 12.178, "b": 7.187, "c": 10.143, "beta": 114.17}, "sites": [["Cs", "2a", 0, 0, 0], ["Cs", "4c", 0.2067, 0.0359, 0.6285], ["Ni", "4c", 0.0929, 0.5355, 0.7716], ["Cl", "4c", 0.0217, 0.2836, 0.2939], ["Cl", "4c", 0.0222, 0.7827, 0.3187], ["Cl", "4c", 0.1859, 0.5912, 0.0055], ["Cl", "4c", 0.2304, 0.5369, 0.6823]], "relaxed_in": "r²SCAN+U+rVV10 (U = 2.4 eV on Ni)", "starting_structure": "a calculated one from the Alexandria database"}, "ground_state": {"method": "r²SCAN+U+rVV10", "program": "our DFT code", "energy_above_hull_meV_per_atom": 131, "magnetic_order": "antiferromagnetic", "kind_of_order_is_decided_in_this_method": false}, "notes_on_the_results": {"notes": ["The remaining notes are on the crystal's structure and ground state.", "The crystal's relaxation began in space group R-3m with 13 atoms in the primitive cell, and didn't keep that symmetry.", "The magnetic order is undecided, since the lowest states are too close to rank with confidence.", "The ground state's Fermi level lies about 0.2 eV below a gap of about 1.8 eV, with 2 holes between them for every 26 atoms.", "The crystal comes out as a metal with its U, which suits insulators: a U favours moments, and an order of charges or orbitals that would open a gap can be missed."]}, "run_times": {"this_property": ["Our DFT code, r²SCAN+U+rVV10 single point with Bader charges (26 atoms, 120 k-points, spin-polarised): 4.8 min on 16 vCPUs (Intel Xeon)."]}}